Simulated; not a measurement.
{"formula": "Cs4GaI5", "space_group": "I4", "property": "relaxed structure and formation energy", "method": {"name": "r²SCAN+rVV10", "program": "our DFT code"}, "notes": ["A learned potential took the relaxation's first steps, and DFT finished it. No distortion of lower symmetry was looked for, except any that an order of spins or orbitals brings, so the crystal may be unstable against one.", "The values with spin–orbit coupling rest on a further run, with no atom moved. All the others leave it out. In our tests on six compounds, our DFT code and VASP differed by 0.01 eV per atom on average in the coupling's effect on the formation energy.", "The hull is built from a list of measured and predicted phases of these elements, in the same method. Most of those were relaxed by a learned potential and then loosely by DFT, which in a few left the potential's cell as it was.", "A label such as I1 counts that element's sites, in the structure's order.", "The formation energy is relative to bcc Cs, α-Ga and solid I₂.", "Our list of phases has no other structure of this formula, so none was compared.", "The gap of a halide in r²SCAN+rVV10 is typically 25 to 35% too narrow, by our tests."], "structure": {"cell": {"a": 11.731, "c": 7.6}, "sites": [["Cs", "8c", 0.0914, 0.2988, 0], ["Ga", "2a", 0, 0, 0.5003], ["I", "2a", 0, 0, 0.1109], ["I", "8c", 0.0934, 0.2773, 0.501]], "relaxed_in": "r²SCAN+rVV10", "before_relaxation": {"source": "a calculated one from the Alexandria database", "space_group": "I4", "cell": {"a": 12.027, "c": 7.804}, "sites": [["Cs", "8c", 0.0949, 0.2991, 0], ["Ga", "2a", 0, 0, 0.4748], ["I", "2a", 0, 0, 0.087], ["I", "8c", 0.0921, 0.2781, 0.5002]]}}, "values": {"formation_energy_eV_per_atom": -1.441, "energy_above_hull_meV_per_atom": 97, "cohesive_energy_eV_per_atom": 2.78, "band_gap_eV": 3.55, "gap_is_direct": false, "least_direct_gap_eV": 3.57, "density_g_per_cm3": 3.92, "volume_Å3_per_atom": 52.29, "magnetic_order": "none", "formation_energy_with_spin_orbit_eV_per_atom": -1.428, "band_gap_with_spin_orbit_eV": 3.47, "least_direct_gap_with_spin_orbit_eV": 3.48, "dimensions_of_bonding": 3, "is_polar": true, "nearest_neighbours_Å": {"Ga–I": 2.96, "Cs–I": 3.76}, "neighbours": {"Cs": "6 I at 3.76 to 3.90 Å [CsI₆ octahedron, angles 74 to 99°]", "Ga": "5 I (1 at 2.96 and 4 at 3.43 Å) [GaI₅ square pyramid]", "I1": "1 Ga at 2.96 Å and 4 Cs at 3.76 Å", "I2": "1 Ga at 3.43 Å and 5 Cs at 3.78 to 3.90 Å"}, "lowest_mixture_of_other_formulas": [{"formula": "CsI", "space_group": "Pm-3m", "share_of_atoms": 0.7, "formation_energy_eV_per_atom": -1.802, "structure_is_from": "the Materials Project"}, {"formula": "CsGaI3", "space_group": "P2_1/c", "share_of_atoms": 0.25, "formation_energy_eV_per_atom": -1.104, "structure_is_from": "Alexandria"}, {"formula": "Ga", "share_of_atoms": 0.05}], "energy_above_that_mixture_meV_per_atom": 97}, "notes_on_the_results": {"notes": ["No moments survive from a start with parallel spins.", "The band gap is indirect, from the zone-boundary point k = (0.5, 0.5, 0.5) to a point near k = (0, 0, 0.5). The least direct gap lies at the zone-boundary point k = (0.5, 0.5, 0.5). Here k is in the reciprocal axes of the conventional cell."], "on_the_method": {"known_error": "On compounds with a large volume per atom in our tests, it missed measured formation enthalpies by 0.06 eV per atom and volumes by 1.7% on average. Its competing phases and elements may have used any of our builds. Put on one zero, their energies agreed within 0.13 meV per atom in nine of ten, but about one magnetic run in fifty ended in another state."}}, "run_times": {"relaxation_and_ground_state": ["The learned potential PET-MAD, first guess at the structure, which DFT may not use (10 atoms): 11 s on 4 vCPUs (AMD EPYC).", "Our DFT code, r²SCAN+rVV10 single point, 2 runs (10 atoms, 3×3×3 k-mesh): 12 s and 22 s (spin-polarised) on 4 vCPUs (Intel Xeon).", "Our DFT code, r²SCAN+rVV10 relaxation, 2 runs (10 atoms): 14 s (3×3×3 k-mesh, 6 steps) and 19 s (96 k-points, 2 steps) on 16 vCPUs (Intel Xeon).", "Our DFT code, r²SCAN+rVV10 single point with band energies, 2 runs (10 atoms, 3×3×3 k-mesh): 13 s (bands at 26 k-points) and 21 s (bands at 38 k-points) on 16 vCPUs (Intel Xeon).", "Our DFT code, r²SCAN+rVV10+SOC single point with band energies (10 atoms, 3×3×3 k-mesh, bands at 11 k-points): 20 s on 16 vCPUs (Intel Xeon).", "Together these used 26 vCPU-minutes."]}}